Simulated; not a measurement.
{"formula": "Bi2TiO5", "space_group": "Cmcm", "property": "effective masses", "method": {"name": "r²SCAN without spin–orbit coupling or phonons, as the bare bands' conductivity masses, averaged over each edge's carriers at 300 K", "program": "The DFT code and BoltzTraP2 26.3.1", "known_error": "In our tests against HSE06 with spin–orbit coupling, r²SCAN's mean masses were 8% off for the electrons of 12 semiconductors and 13% off for the holes of nine, which were mostly too light."}, "notes": ["A carrier's mass is the harmonic mean over directions.", "The distance to the next band is the least at one k-point, among the states within 0.1 eV of the edge.", "Spin–orbit coupling on its heavy atoms can change the masses markedly.", "Coordinates of k are in the reciprocal axes of the conventional cell.", "The remaining notes are on the crystal's structure and ground state.", "With spin–orbit coupling a gap in r²SCAN is usually too narrow, so it needn't be nearer the real one than the gap without."], "structure": {"cell": {"a": 3.958, "b": 12.531, "c": 10.222}, "sites": [["Bi", "8f", 0, 0.1437, 0.0745], ["Ti", "4c", 0, 0.8385, 0.25], ["O", "4c", 0, 0.2961, 0.25], ["O", "8f", 0, 0.0654, 0.6165], ["O", "8f", 0, 0.2749, 0.5816]], "relaxed_in": "r²SCAN", "starting_structure": "a calculated one from the Materials Project"}, "values": {"electron_mass_mₑ": 0.65, "electron_masses_by_direction_mₑ": {"along c": 0.29, "along a": 1.4, "along b": 2.5}, "electron_density_of_states_mass_mₑ": 0.96, "effective_density_of_conduction_states_at_300_K_per_cm3": 2.4e+19, "conduction_bottom_at": "Γ", "distance_to_the_next_conduction_band_eV": 0.81, "hole_mass_mₑ": 1.1, "hole_masses_by_direction_mₑ": {"along c": 0.81, "along a": 0.96, "along b": 1.8}, "hole_density_of_states_mass_mₑ": 1.7, "effective_density_of_valence_states_at_300_K_per_cm3": 5.4e+19, "valence_top_at": "near k = (0.38, 1, 0)", "distance_to_the_next_valence_band_eV": 0.34}, "ground_state": {"method": "r²SCAN", "program": "dft", "energy_above_hull_meV_per_atom": 114, "magnetic_order": "none"}, "notes_on_the_results": {"notes": ["The remaining notes are on the crystal's structure and ground state.", "Another structure of this formula, one from the Materials Project in space group Cmc2_1, lies 101 meV per atom below the crystal.", "Without spin–orbit coupling, a wide gap in r²SCAN of an oxide of Bi is typically within about 10% of the measured edge of absorption."]}, "run_times": {"this_property": ["r²SCAN single point with band energies, 6 runs (16 atoms, 48 k-points): from 7 s (bands at 50 k-points) to 18 s (bands at 320 k-points) on 16 vCPUs (AMD EPYC), summing to 79 s.", "BoltzTraP2, band interpolation and Boltzmann transport (16 atoms, 3 bands, 573 irreducible k-points): 13 s on 4 vCPUs (Intel Xeon).", "Together these used 22 vCPU-minutes."]}}